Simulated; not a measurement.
{"formula": "Sr3Cu2O4Cl2", "space_group": "I4/mmm", "property": "relaxed structure and formation energy", "method": {"name": "r²SCAN+U (U = 3 eV on Cu)", "program": "dft", "known_error": "On oxides, oxysalts and halides of mono- and divalent Cu in our tests, each left out of the fit of its elements' energies, it missed measured formation enthalpies by 0.02 eV per atom on average. Its competing phases and elements may have used any of our builds. Put on one zero, their energies agreed within 0.13 meV per atom in nine of ten, but about one magnetic run in fifty ended in another state."}, "notes": ["A learned potential took the relaxation's first steps, and DFT finished it. No distortion of lower symmetry was looked for, except any that an order of spins or orbitals brings, so the crystal may be unstable against one.", "The hull is built from a list of measured and predicted phases of these elements, in the same method. Most of those were relaxed by a learned potential and then loosely by DFT, which in a few left the potential's cell as it was.", "The energies of the metals with a U, and of O₂, F₂ and Cl₂, each have a shift that is fitted to measured formation enthalpies.", "A label such as Sr1 counts that element's sites, in the structure's order.", "The formation energy is relative to fcc Sr (ferromagnetic in r²SCAN, unlike the real metal; the moments lower that metal by about 8 meV per Sr atom), Cu's fitted energy, O₂'s fitted energy and Cl₂'s fitted energy.", "Our list of phases has no other structure of this formula, so none was compared.", "Its gap is called direct or indirect in the zone of the magnetic cell, which is twice as large as the crystal's primitive cell and folds its bands.", "In our tests on ten oxides and oxychlorides of divalent Cu, the gap in r²SCAN with a U missed measured ones by 0.4 eV on average, and was from 1.0 too narrow to 0.4 too wide.", "r²SCAN+U can choose the wrong magnetic order, or give one to a crystal that really has none."], "caution": "Some of these results are doubtful; see the notes after them.", "structure": {"cell": {"a": 3.95, "c": 22.615}, "sites": [["Sr", "2a", 0, 0, 0], ["Sr", "4e", 0, 0, 0.1499], ["Cu", "4e", 0, 0, 0.4252], ["O", "8g", 0, 0.5, 0.0761], ["Cl", "4e", 0, 0, 0.2977]], "relaxed_in": "r²SCAN+U (U = 3 eV on Cu)", "before_relaxation": {"source": "a calculated one, made by putting other elements into a structure from the Materials Project or the Crystallography Open Database and relaxing it with the learned potential PET-OMat", "space_group": "I4/mmm", "cell": {"a": 3.968, "c": 23.093}, "sites": [["Sr", "2a", 0, 0, 0], ["Sr", "4e", 0, 0, 0.1491], ["Cu", "4e", 0, 0, 0.4265], ["O", "8g", 0, 0.5, 0.0758], ["Cl", "4e", 0, 0, 0.2986]]}}, "values": {"formation_energy_eV_per_atom": -2.259, "energy_above_hull_meV_per_atom": 0, "band_gap_eV": 0.95, "gap_is_direct": false, "least_direct_gap_eV": 1.78, "density_g_per_cm3": 4.94, "volume_Å3_per_atom": 16.04, "magnetic_order": "antiferromagnetic", "kind_of_order_is_decided_in_this_method": true, "net_moment_μB_per_formula_unit": 0.0, "dimensions_of_bonding": 3, "is_polar": false, "nearest_neighbours_Å": {"Cu–O": 1.97, "Sr–O": 2.59, "Cu–Cl": 2.88}, "neighbours": {"Sr1": "8 O at 2.62 Å [distorted SrO₈ cube]", "Sr2": "4 O at 2.59 Å, 5 Cl (4 at 3.03 and 1 at 3.34 Å) and 4 Cu at 3.27 Å", "Cu": "4 O at 1.97 Å and 1 Cl at 2.88 Å [CuO₄Cl square pyramid]", "O": "2 Cu at 1.97 Å (178° apart) and 4 Sr (2 at 2.59 and 2 at 2.62 Å)", "Cl": "1 Cu at 2.88 Å and 5 Sr (4 at 3.03 and 1 at 3.34 Å)"}, "shortest_distances_of_other_pairs_Å": {"Cu–Cu": 3.38, "Sr–Sr": 3.39}, "lowest_mixture_of_other_formulas": [{"formula": "Sr2CuO2Cl2", "space_group": "I4/mmm", "share_of_atoms": 0.636, "formation_energy_eV_per_atom": -2.412, "structure_is_from": "the Materials Project"}, {"formula": "SrCuO2", "space_group": "Cmcm", "share_of_atoms": 0.364, "formation_energy_eV_per_atom": -1.993, "structure_is_from": "the Materials Project"}], "energy_above_that_mixture_meV_per_atom": 0}, "notes_on_the_results": {"notes": ["Through its 8 O, Sr1 shares faces with 2 Sr, edges with 4 Sr and 8 Cu, and corners with 8 Sr. Through its 4 O and 5 Cl, Sr2 shares faces with 5 Sr and 4 Cu, edges with 4 Sr, and corners with 8 Sr and 1 Cu. Through its 4 O and 1 Cl, Cu shares faces with 4 Sr, edges with 4 Sr, and corners with 1 Sr and 4 Cu (Cu–O–Cu 178°).", "The relaxed crystal is itself among the listed phases, one from Alexandria.", "Occupations of the d shells' natural orbitals, out of 1 for each spin, with U = 3 eV on Cu: Cu, majority 1.00 × 3, 0.98, 0.97 and minority 1.00 × 3, 0.97, 0.45.", "The electrons with a U may settle in several states, and this is the lowest that a search found in this cell."]}, "run_times": {"relaxation_and_ground_state": ["The learned potential PET-MAD, first guess at the structure, which DFT may not use (11 atoms): 32 s on 4 vCPUs (Intel Xeon).", "r²SCAN+U single point, 12 runs: from 7 s (11 atoms, 49 k-points, spin-polarised) to 49 s (22 atoms, 72 k-points, spin-polarised, light settings) on 4 vCPUs, summing to 3.0 min.", "r²SCAN+U single point, 7 runs (spin-polarised): from 14 s (22 atoms, 72 k-points, light settings) to 43 s (22 atoms, 128 k-points) on 16 vCPUs (Intel Xeon), summing to 3.1 min.", "r²SCAN+U search for the lowest filling of the orbitals, 3 runs (spin-polarised, light settings): from 5 s (11 atoms, 25 k-points) to 13 s (22 atoms, 9 k-points) on 4 vCPUs (AMD EPYC), summing to 25 s.", "r²SCAN+U relaxation, 2 runs (11 atoms, 256 k-points, spin-polarised): 14 s (6 steps) and 18 s (5 steps) on 16 vCPUs (Intel Xeon).", "r²SCAN+U single point with band energies, 3 runs (22 atoms, 128 k-points, spin-polarised): from 28 s (bands at 34 k-points) to 2.7 min (bands at 77 k-points) on 16 vCPUs, summing to 4.3 min.", "Together these used 2.4 vCPU-hours."]}}